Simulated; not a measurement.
{"formula": "Ba5LaO6", "space_group": "C2/m", "property": "surface energy and work function", "of": {"face": "(1 3 1)", "termination": "O, with Ba5LaO4 at 0.23 Å beneath it as cut"}, "method": {"name": "r²SCAN on a slab", "program": "dft", "known_error": "In our r²SCAN tests, work functions were 0.2 eV too low on average and up to 0.7 (37 faces of 16 crystals), and five elements' mean surface energies within 21% of measurement; compounds' are untested."}, "notes": ["The surface stress is rough: in our test on one face of a metal, it went from 0.8 to 1.9 N/m with the mesh and the thickness.", "The cut breaks 11.2 Ba–O (2.71 to 2.97 Å) and 2.2 La–O (2.50 Å) bonds per nm², for the two new faces together.", "The slab is bare and stoichiometric. A learned potential (PET-OMat) chose its cut and starting positions, from which r²SCAN relaxed it. A reconstruction may have been missed, and no other thickness was tried."], "caution": "Some of these results are doubtful; see the notes after them.", "values": {"surface_energy_J_per_m2": 0.41, "work_function_eV": 2.54, "tensile_surface_stress_averaged_over_directions_N_per_m": 1.7, "outer_atoms_move_out_from_slab_middle_A": {"O": -0.41}}, "structure": {"cell": {"a": 6.696, "b": 11.609, "c": 6.677, "beta": 109.42}, "sites": [["Ba", "2a", 0, 0, 0], ["Ba", "4g", 0, 0.3332, 0], ["Ba", "4h", 0, 0.1669, 0.5], ["La", "2d", 0, 0.5, 0.5], ["O", "4i", 0.2747, 0, 0.7366], ["O", "8j", 0.229, 0.3484, 0.7311]], "relaxed_in": "r²SCAN", "starting_structure": "a guess, made by putting other elements into another crystal's structure, and relaxing or resizing it with learned potentials", "slab": {"atoms": 48, "thickness_A": 10.9, "surface_cell": {"a": 8.64, "b": 10.92, "gamma": 108.3}}}, "ground_state": {"method": "r²SCAN", "program": "dft", "energy_above_hull_meV_per_atom": 8, "magnetic_order": "none"}, "notes_on_the_results": {"notes": ["Those differ slightly, which adds to the error of any difference between the runs, and can by itself fail a check.", "The remaining notes are on the crystal's structure and ground state.", "The ground state's Fermi level lies about 0.7 eV above a gap of about 2.4 eV, with 1 electron between them for every 12 atoms."]}, "run_times": {"this_property": ["The learned potential PET-OMat, first guess at the structure, which DFT may not use (12 atoms): 8 s on 4 vCPUs (Intel Xeon).", "The learned potential PET-OMat, screening and relaxations of candidate slabs, 3 runs (at most 112 atoms): from 51 s (1 face) to 5.8 min (17 faces) on 16 vCPUs (AMD EPYC), summing to 7.9 min.", "r²SCAN relaxation in a fixed cell, 3 runs (48 atoms, cell with vacuum, 6 steps): from 58 s to 2.8 min (both of those: 20 k-points) on 16 vCPUs, summing to 5.7 min.", "r²SCAN single point, 2 runs (48 atoms, 35 k-points, cell with vacuum): 1.8 to 1.9 min each on 16 vCPUs (AMD EPYC).", "r²SCAN single point, 4 runs: from 38 s (12 atoms, 840 k-points) to 96 s (24 atoms, 495 k-points) on 16 vCPUs (AMD EPYC), summing to 4.5 min.", "Together these used 5.8 vCPU-hours.", "These runs were for 3 cuts of its faces together."]}}